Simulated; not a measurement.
{"title": "On HfF₄(100), one Hf atom takes 2 py", "sort": "ligand addition", "process": "A model of a step in thermal atomic layer etching. Materials and reagents are varied systematically, so this pair needn't be a known or workable etch.", "surface": "HfF₄(100). The reacting atom is one of the top Hf atoms, chosen for its low coordination. It starts with 6 F as neighbours, of which 1 F is terminal.", "notation": "Each energy is that of its equation's right side less the left, so it's negative where energy is released. What isn't in square brackets is a gas. py is pyridine.", "series": [{"series": "On fluorides and fluorinated surfaces, a metal atom takes 2 py", "what_changes": "the surface", "here": "HfF₄(100)"}, {"series": "On surfaces of HfF₄, a metal atom takes 2 py", "what_changes": "the face or the site", "here": "HfF₄(100)"}, {"series": "On HfF₄(100), one Hf atom takes 2 of a neutral base", "what_changes": "the ligand", "here": "py"}, {"series": "On HfF₄(100), one Hf atom takes one py after another", "what_changes": "their number", "here": 2}], "method": {"slab": "The slab was cut from the crystal, at r²SCAN+rVV10's lattice, as a stoichiometric and nonpolar one whose ending the learned potential PET-MAD chose. Both its sides were relaxed in r²SCAN+rVV10 before its lowest atoms were held. For this record DFT relaxed all but the 54 held atoms of the slab's 160 (Hf₃₂F₁₂₈), in a periodic cell of 12.51 by 12.51 Å at 104° (1.52 nm²) that is 32.5 Å high.", "dft": "Plane-wave PAW DFT in our DFT code, with a cutoff of 570 eV (around which the plane waves fade out), the Γ point alone, Gaussian smearing of 0.02 eV and a dipole correction. Each gas is one molecule in a box, at the same cutoff. Structures were converged on r²SCAN+rVV10's own forces, to 0.03 eV/Å unless a doubt says otherwise, by our optimiser, in which a learned potential only chooses the next point. Each energy is then a single point with a search for lower electronic states, magnetic ones included. The values in HSE06-D3(BJ), rev-vdW-DF2, RPBE and ωB97M-V are such single points on r²SCAN+rVV10's structures, and not those methods' own minima or saddles. RPBE has no dispersion term, so can put a state that dispersion binds, as it does a large adsorbed molecule, far too high.", "search": "Each changed surface was searched with the potential PET-MAD-S 1.6, learned from r²SCAN without spin, with D3(BJ) added, in 144 to 480 relaxations from random starts, short hot dynamics, ligands placed anew and hops of anions. Only forms in which every ligand is whole and bonded to the reacting atom, and no other metal atom has moved by over 1.6 Å, were counted. Those counts include a deeper search, from new starts and with more moves of anions, for the surface with 2 py on its Hf atom and the surface without its Hf atom and 4 F. For the surface with 2 py on its Hf atom, DFT also relaxed a form that was found from another start, or on the matching slab of Zr. The vacancy was also searched without the limit on moves, which gained 0.1 eV at most. Molecules' shapes and spins were searched with the learned potential OrbMol-v2. DFT relaxed the lowest one or few of each, and its own lowest is given. A lower form may exist.", "crystal": "The bulk crystal is HfF₄ in the space group C2/c, relaxed in r²SCAN+rVV10, with a 3×3×4 mesh of k-points."}, "known_errors": ["This sort of step hasn't been checked against measurements on surfaces.", "A search with twice the effort and another seed led DFT to a form of one of the changed surfaces over 0.1 eV lower in 11 of 46 repeated cases (by up to 1.33 eV). Those repeats were made without any deeper search. On halides, slabs with 1.5 to 2.1 times the atoms changed 12 cases' energies by 0.076 eV on average (2.1% of their mean size), and by at most 0.22. VASP, on the same structures and where it found the same total moments, changed 26 cases' energies by 0.035 eV on average (1.3% of their mean size), and by at most 0.18. A finer k-mesh changed 24 cases' energies by 0.007 eV on average (0.2% of their mean size), and by at most 0.08.", "With two or more ligands on the atom, one search alone can miss a far lower form. ", "Molecules and crystals passed our check of the changes between like cases, against measured or tabulated enthalpies, which include the vibrations that these energies lack. r²SCAN+rVV10's mean errors, with their shares of the enthalpies' mean size, were 0.17 eV (5%) for 19 sublimations of halides, 0.10 eV (9%) for 13 gaseous dimers and adducts, 0.31 eV (33%) for 9 gas reactions that each exchange two to four F for Cl (half of it from InF₃ alone) and 0.33 eV (35%) for 4 reactions that form gaseous acetylacetonates. In the first two groups its values mostly lie above the enthalpies. On r²SCAN+rVV10's structures the four shares were 4, 8, 50 and 52% in HSE06-D3(BJ); 11, 10, 39 and 46% in rev-vdW-DF2; 43, 42, 41 and 53% in RPBE; 4, 5, 35 and 24% in ωB97M-V.", "Energies are electronic ones, extrapolated to no smearing, with no zero-point, thermal or entropy terms and no spin–orbit coupling. They hold for this slab and coverage, and the slab's size wasn't varied for this case.", "These are differences between minima. No barrier was calculated, nor any decomposition of the ligands, and each gas is the one written molecule, though some would condense or form larger ones."], "values": [{"quantity": "energy to take up the last ligand", "definition": "[the surface with 1 py on its Hf atom] + pyridine → [the surface with 2 py on its Hf atom]", "eV": {"r²SCAN+rVV10": -1.2, "HSE06-D3(BJ)": -1.01, "rev-vdW-DF2": -0.92, "ωB97M-V": -1.29}}, {"quantity": "energy for the atom to leave with its ligands", "definition": "[the surface with 2 py on its Hf atom] → [the surface without its Hf atom and 4 F] + HfF₄(py)₂", "eV": {"r²SCAN+rVV10": 4.5, "HSE06-D3(BJ)": 3.93, "rev-vdW-DF2": 3.27, "ωB97M-V": 4.63}}, {"quantity": "energy for the atom to leave as its plain halide", "definition": "[the starting surface] → [the surface without its Hf atom and 4 F] + HfF₄", "eV": {"r²SCAN+rVV10": 3.65, "HSE06-D3(BJ)": 3.23, "rev-vdW-DF2": 2.69, "RPBE": 0.81, "ωB97M-V": 3.69}, "agreement": "The 4 methods with dispersion agree on the sign, and span 1.00 eV, or 27% of r²SCAN+rVV10's value. RPBE, without dispersion, has the same sign as r²SCAN+rVV10."}, {"quantity": "energy of the whole removal from this site", "definition": "[the starting surface] + 2 pyridine → [the surface without its Hf atom and 4 F] + HfF₄(py)₂", "eV": {"r²SCAN+rVV10": 1.37, "HSE06-D3(BJ)": 1.11, "rev-vdW-DF2": 0.69, "RPBE": -0.37, "ωB97M-V": 1.4}, "agreement": "The 4 methods with dispersion agree on the sign, and span 0.71 eV, or 52% of r²SCAN+rVV10's value. RPBE, without dispersion, has the opposite sign to r²SCAN+rVV10."}, {"quantity": "energy of the whole removal from the bulk crystal", "definition": "[one Hf atom's share of the bulk crystal] + 2 pyridine → HfF₄(py)₂", "eV": {"r²SCAN+rVV10": 0.45, "HSE06-D3(BJ)": 0.26, "rev-vdW-DF2": -0.03, "RPBE": -0.69, "ωB97M-V": 0.48}, "agreement": "The 4 methods with dispersion lie on both sides of zero, and span 0.51 eV, or 113% of r²SCAN+rVV10's value. RPBE, without dispersion, has the opposite sign to r²SCAN+rVV10."}], "states": {"about": "All of these are r²SCAN+rVV10's, unless a key names another method. An atom's number is its place in the cell, and a bonded neighbour is any atom within about 1.3 times the sum of the covalent radii. A slab's gap and edges are those of the whole thin slab at its k-points, surface states and underside included, so they aren't the material's own. Where a molecule has no bound empty level, its LUMO is a state of its box. The dipole is the whole cell's, and is positive where its positive end is on top. Numbers differ from state to state. Positions are those of the reacting atom, its ligands and their bonded neighbours, or of the atoms around a vacancy, with the vacuum along +z.", "each": [{"state": "the starting surface", "formula": "Hf₃₂F₁₂₈", "bonded_neighbours_Å": {"Hf30": "F148 1.87, F128 2.01, F134 2.02, F117 2.02, F139 2.04, F109 2.11"}, "bonds_that_tie_it_to_the_surface_Å": {"Hf30": [2.01, 2.02, 2.02, 2.04, 2.11]}, "bader_charges_e": {"Hf30": 2.91}, "gap_eV": {"r²SCAN+rVV10": 6.05, "HSE06-D3(BJ)": 7.61}, "band_edges_from_the_vacuum_eV": {"r²SCAN+rVV10": {"highest_filled": -10.83, "lowest_empty": -4.78}, "HSE06-D3(BJ)": {"highest_filled": -11.99, "lowest_empty": -4.38}}, "dipole_e_Å": 0.0, "positions_Å": "Hf30 4.20 6.51 17.83; F109 5.38 6.00 16.17; F117 4.10 4.52 18.15; F128 5.95 7.34 18.35; F134 3.69 8.34 17.14; F139 2.76 6.08 16.46; F148 3.32 6.80 19.46"}, {"state": "the surface with 1 py on its Hf atom", "formula": "Hf₃₂C₅H₅NF₁₂₈", "other_starts_relaxed_by_dft_lie_higher_by_eV": [0.0, 0.03], "bonded_neighbours_Å": {"Hf30": "F148 1.89, F128 2.06, F117 2.07, F134 2.07, F109 2.10, F139 2.11, N161 2.31"}, "bonds_that_tie_it_to_the_surface_Å": {"Hf30": [2.06, 2.07, 2.07, 2.1, 2.11]}, "ligands'_bonds_to_metal_atoms_Å": ["py: N161–Hf30 2.31"], "rise_from_its_starting_place_Å": 0.07, "bader_charges_e": {"Hf30": 2.9, "N161": -1.37, "sum over the ligands": 0.17}, "gap_eV": {"r²SCAN+rVV10": 4.06, "HSE06-D3(BJ)": 4.91}, "dipole_e_Å": 0.89}, {"state": "the surface with 2 py on its Hf atom", "formula": "Hf₃₂C₁₀H₁₀N₂F₁₂₈", "other_starts_relaxed_by_dft_lie_higher_by_eV": [0.12, 0.27, 0.5], "bonded_neighbours_Å": {"Hf30": "F128 2.05, F139 2.06, F117 2.09, F109 2.09, F134 2.13, F148 2.20, N161 2.29, N172 2.33"}, "bonds_that_tie_it_to_the_surface_Å": {"Hf30": [2.05, 2.06, 2.09, 2.09, 2.13, 2.2]}, "ligands'_bonds_to_metal_atoms_Å": ["py: N161–Hf30 2.29", "py: N172–Hf30 2.33"], "rise_from_its_starting_place_Å": -0.01, "bader_charges_e": {"Hf30": 2.88, "N161": -1.38, "N172": -1.37, "sum over the ligands": 0.32}, "gap_eV": {"r²SCAN+rVV10": 4.41, "HSE06-D3(BJ)": 5.26}, "band_edges_from_the_vacuum_eV": {"r²SCAN+rVV10": {"highest_filled": -7.18, "lowest_empty": -2.78}, "HSE06-D3(BJ)": {"highest_filled": -7.61, "lowest_empty": -2.35}}, "dipole_e_Å": 1.69, "positions_Å": "Hf30 4.17 6.24 17.82; F109 5.39 6.17 16.12; F117 4.42 4.28 17.17; F128 5.79 7.44 18.21; F134 3.57 8.19 17.22; F139 2.77 6.09 16.32; F148 2.67 4.82 18.55; N161 3.31 7.25 19.70; C162 1.98 7.26 19.89; C163 1.39 7.99 20.90; C164 2.19 8.73 21.75; C165 3.57 8.72 21.55; C166 4.09 7.98 20.52; H167 1.39 6.67 19.21; H168 0.31 7.99 20.98; H169 1.75 9.32 22.54; H170 4.23 9.30 22.18; H171 5.15 7.97 20.31; N172 5.40 5.18 19.50; C173 4.83 4.65 20.60; C174 5.57 4.03 21.58; C175 6.95 3.94 21.44; C176 7.54 4.49 20.32; C177 6.73 5.10 19.37; H178 3.75 4.73 20.67; H179 5.06 3.60 22.44; H180 7.55 3.45 22.19; H181 8.61 4.43 20.15; H182 7.17 5.54 18.49"}, {"state": "pyridine", "formula": "C₅H₅N", "bader_charges_e": {"N1": -1.24}}, {"state": "the surface without its Hf atom and 4 F", "formula": "Hf₃₁F₁₂₄", "other_starts_relaxed_by_dft_lie_higher_by_eV": [0.05, 0.13, 0.31], "bonded_neighbours_Å": {"F136": "Hf30 1.91", "F115": "Hf24 1.88", "Hf21": "F126 1.88, F138 1.89, F108 2.01, F109 2.11, F125 2.13, F112 2.14", "Hf24": "F115 1.88, F140 1.89, F141 2.03, F116 2.07, F121 2.11, F130 2.13", "Hf29": "F143 1.86, F129 2.03, F123 2.05, F128 2.06, F127 2.06, F137 2.08", "Hf22": "F52 2.02, F50 2.03, F112 2.04, F53 2.04, F45 2.08, F118 2.08, F111 2.09", "F126": "Hf21 1.88", "Hf25": "F139 1.88, F131 1.91, F122 2.13, F141 2.14, F117 2.15, F114 2.16, F108 2.20"}, "gap_eV": {"r²SCAN+rVV10": 5.8, "HSE06-D3(BJ)": 7.39}, "dipole_e_Å": -0.1, "positions_Å": "Hf21 -1.84 -3.47 17.81; Hf22 -2.16 -6.42 15.01; Hf24 2.93 2.53 17.92; Hf25 -0.41 0.39 17.89; Hf29 2.57 10.26 16.90; F115 2.97 4.06 19.01; F126 -1.27 -4.56 19.22; F136 2.88 6.15 16.21"}, {"state": "HfF₄(py)₂", "formula": "HfC₁₀H₁₀N₂F₄", "other_starts_relaxed_by_dft_lie_higher_by_eV": [0.0], "bonded_neighbours_Å": {"Hf1": "F4 1.91, F5 1.92, F3 1.96, F2 1.96, N6 2.41, N17 2.41"}, "bader_charges_e": {"Hf1": 2.8, "F2": -0.76, "F3": -0.76, "F4": -0.73, "F5": -0.73, "N6": -1.34, "N17": -1.34}, "homo_lumo_gap_eV": {"r²SCAN+rVV10": 4.81, "HSE06-D3(BJ)": 5.58}, "positions_Å": "Hf1 7.30 8.53 9.79; F2 8.08 9.11 11.49; F3 7.31 8.40 7.84; F4 7.07 6.67 10.18; F5 5.55 9.26 10.04; N6 9.63 8.04 9.39; C7 10.57 8.30 10.31; C8 11.90 7.96 10.12; C9 12.27 7.33 8.94; C10 11.30 7.06 7.99; C11 9.99 7.43 8.25; H12 10.22 8.78 11.21; H13 12.63 8.19 10.89; H14 13.31 7.05 8.77; H15 11.54 6.56 7.06; H16 9.19 7.25 7.54; N17 8.01 10.76 9.21; C18 8.14 11.15 7.93; C19 8.47 12.45 7.58; C20 8.67 13.39 8.58; C21 8.53 12.99 9.91; C22 8.20 11.67 10.18; H23 7.96 10.38 7.20; H24 8.56 12.71 6.54; H25 8.92 14.41 8.34; H26 8.67 13.69 10.72; H27 8.09 11.31 11.19"}, {"state": "HfF₄", "formula": "HfF₄", "bonded_neighbours_Å": {"Hf1": "F5 1.89, F2 1.89, F4 1.89, F3 1.89"}, "bader_charges_e": {"Hf1": 2.78, "F5": -0.69}}]}, "run_times": ["r²SCAN+rVV10 relaxation in our DFT code, with the learned potential PET-MAD choosing the steps, 16 runs (155 to 182 atoms): 59 to 263 s each on 16 vCPUs (AMD EPYC, Intel Xeon).", "r²SCAN+rVV10 single point in our DFT code, with a search for lower electronic states, 16 runs (155 to 182 atoms): 144 to 1,306 s each on 16 vCPUs (AMD EPYC, Intel Xeon).", "search for low forms with the learned potential PET-MAD and D3(BJ), 5 runs (155 to 182 atoms): 2,035 to 5,680 s each on 16 vCPUs (AMD EPYC, Intel Xeon).", "search for low forms with the learned potential PET-MAD and D3(BJ), 3 runs (155 to 160 atoms): 2,916 to 3,122 s each on 32 vCPUs (AMD EPYC).", "rev-vdW-DF2 single point in our DFT code, with a search for lower electronic states, 5 runs (155 to 182 atoms): 68 to 166 s each on 16 vCPUs (AMD EPYC, Intel Xeon, Intel Xeon 6975P-C).", "RPBE single point in our DFT code, with a search for lower electronic states, 5 runs (155 to 182 atoms): 55 to 158 s each on 16 vCPUs (AMD EPYC, Intel Xeon, Intel Xeon 6975P-C).", "HSE06-D3(BJ) single point in our DFT code, with a search for lower electronic states, 2 runs (155 to 160 atoms): 26 to 29 s each on one H200.", "ωB97M-V single point in our DFT code, with a search for lower electronic states, 2 runs (155 to 160 atoms): 72 to 75 s each on one H200.", "HSE06-D3(BJ) single point in our DFT code, with a search for lower electronic states (171 atoms): 1,579 s on 16 vCPUs (Intel Xeon).", "a run of our DFT code that needed more memory (171 atoms): 931 s on 16 vCPUs (AMD EPYC).", "ωB97M-V single point in our DFT code, with a search for lower electronic states (171 atoms): 3,559 s on 32 vCPUs (Intel Xeon).", "HSE06-D3(BJ) single point in our DFT code, with a search for lower electronic states, 2 runs (155 to 182 atoms): 26 to 29 s each on one H100.", "ωB97M-V single point in our DFT code, with a search for lower electronic states, 2 runs (155 to 182 atoms): 77 to 93 s each on one H100.", "search for a molecule's low forms with the learned potential OrbMol-v2, 3 runs (5 to 27 atoms): 16 to 78 s each on 8 vCPUs (Intel Xeon).", "r²SCAN+rVV10 relaxation of a molecule in our DFT code, with the learned potential OrbMol-v2 choosing the steps, 4 runs (5 to 27 atoms): 21 to 208 s each on 16 vCPUs (AMD EPYC).", "r²SCAN+rVV10 single point of a molecule in our DFT code, with a search for lower electronic states, 2 runs (5 to 11 atoms): 57 to 74 s each on 8 vCPUs (AMD EPYC).", "rev-vdW-DF2 single point of a molecule in our DFT code, with a search for lower electronic states, 2 runs (5 to 11 atoms): 22 to 30 s each on 8 vCPUs (AMD EPYC).", "RPBE single point of a molecule in our DFT code, with a search for lower electronic states, 2 runs (5 to 11 atoms): 11 to 16 s each on 8 vCPUs (AMD EPYC).", "HSE06-D3(BJ) single point of a molecule in our DFT code, with a search for lower electronic states (11 atoms): 37 s on 8 vCPUs (AMD EPYC).", "ωB97M-V single point of a molecule in our DFT code, with a search for lower electronic states (11 atoms): 92 s on 8 vCPUs (AMD EPYC).", "r²SCAN+rVV10 single point of a molecule in our DFT code, with a search for lower electronic states, 2 runs (27 atoms): 209 to 241 s each on 16 vCPUs (AMD EPYC 9755).", "rev-vdW-DF2 single point of a molecule in our DFT code, with a search for lower electronic states (27 atoms): 115 s on 16 vCPUs (Intel Xeon).", "RPBE single point of a molecule in our DFT code, with a search for lower electronic states (27 atoms): 23 s on 16 vCPUs (AMD EPYC).", "HSE06-D3(BJ) single point of a molecule in our DFT code, with a search for lower electronic states (27 atoms): 235 s on 16 vCPUs (Intel Xeon).", "ωB97M-V single point of a molecule in our DFT code, with a search for lower electronic states (27 atoms): 260 s on 16 vCPUs (AMD EPYC).", "HSE06-D3(BJ) single point of a molecule in our DFT code, with a search for lower electronic states (5 atoms): 11 s on one H200.", "ωB97M-V single point of a molecule in our DFT code, with a search for lower electronic states (5 atoms): 17 s on one H100.", "r²SCAN+rVV10 single point of the bulk crystal in our DFT code, with a search for lower electronic states (30 atoms): 32 s on 16 vCPUs (AMD EPYC).", "rev-vdW-DF2 single point of the bulk crystal in our DFT code, with a search for lower electronic states (30 atoms): 13 s on 16 vCPUs (AMD EPYC).", "RPBE single point of the bulk crystal in our DFT code, with a search for lower electronic states (30 atoms): 12 s on 16 vCPUs (AMD EPYC).", "HSE06-D3(BJ) single point of the bulk crystal in our DFT code, with a search for lower electronic states (30 atoms): 26 s on one H200.", "ωB97M-V single point of the bulk crystal in our DFT code, with a search for lower electronic states (30 atoms): 43 s on one H200."]}